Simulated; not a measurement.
{"formula": "Y4Sc3", "space_group": "C2/m", "property": "plasma frequency and Fermi velocity", "method": {"name": "r²SCAN", "program": "The DFT code and BoltzTraP2 26.3.1", "known_error": "In our tests on 28 metals, its plasma frequencies missed the measured ones by 13% in the median and were mostly too high, most of all in the magnets Fe and FeSn, at 1.7 and 2.6 times the measured."}, "notes": ["BoltzTraP2 interpolated the bands from 1022 irreducible k-points. The sums over the Fermi surface are at 300 K, without spin–orbit coupling. The plasma frequency is Drude's, unscreened. All electrons are taken to have one mean free path λ, which isn't calculated. Correlations that make electrons heavier are left out.", "These are the figures of the magnetic order that is given, and can change much with that order.", "The remaining notes are on the crystal's structure and ground state.", "r²SCAN can give a metal moments that are too large, or that the real one lacks, and can choose the wrong order."], "structure": {"cell": {"a": 11.135, "b": 5.104, "c": 7.377, "beta": 94.93}, "sites": [["Y", "4i", 0.1452, 0, 0.4246], ["Y", "4i", 0.4317, 0, 0.2754], ["Sc", "2a", 0, 0, 0], ["Sc", "4i", 0.2814, 0, 0.8604]], "relaxed_in": "r²SCAN", "starting_structure": "a calculated one from the Alexandria database"}, "values": {"plasma_frequency_eV": 1.94, "rms_fermi_velocity_1e5_m_per_s": 1.88, "resistivity_times_mean_free_path_1e-16_ohm_m2": 26.8, "lowest_plasma_frequency_eV": 1.2, "highest_plasma_frequency_eV": 2.66, "resistivity_times_mean_free_path_along_best_axis_1e-16_ohm_m2": 14.6, "resistivity_times_mean_free_path_along_worst_axis_1e-16_ohm_m2": 65.1}, "ground_state": {"method": "r²SCAN", "program": "dft", "energy_above_hull_meV_per_atom": 96, "magnetic_order": "antiferromagnetic"}, "notes_on_the_results": {"notes": ["The plasma frequency is 2.66 eV along b, 1.69 at 4° from [101] and 1.20 at 26° from c, with a root mean square of 1.94. On their own k-mesh, these sums have 1.22 states per eV and atom at the Fermi level.", "The resistivity times λ is 14.6 × 10⁻¹⁶ Ω m² along b, 35.9 at 9° from [101] and 65.1 at 21° from c, with a harmonic mean of 26.8."]}, "run_times": {"this_property": ["r²SCAN single point with band energies, 8 runs (14 atoms, 256 k-points, spin-polarised): from 32 s (bands at 148 k-points) to 2.1 min (bands at 511 k-points) on 16 vCPUs, summing to 11 min.", "BoltzTraP2, band interpolation and Boltzmann transport, 4 runs (14 atoms): from 6 s (26 bands, 358 irreducible k-points) to 12 s (26 bands, 1,022 irreducible k-points) on 4 vCPUs (AMD EPYC), summing to 32 s.", "Together these used 2.9 vCPU-hours."]}}